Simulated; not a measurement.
{"formula": "RbTl2VSe4", "space_group": "I-42m", "property": "effective masses", "method": {"name": "r²SCAN+rVV10 without spin–orbit coupling or phonons, as the bare bands' conductivity masses, averaged over each edge's carriers at 300 K", "program": "The DFT code and BoltzTraP2 26.3.1", "known_error": "In our tests against HSE06 with spin–orbit coupling, r²SCAN's mean masses were 8% off for the electrons of 12 semiconductors and 13% off for the holes of nine, which were mostly too light."}, "notes": ["A carrier's mass is the harmonic mean over directions.", "The distance to the next band is the least at one k-point, among the states within 0.1 eV of the edge.", "Spin–orbit coupling on its heavy atoms can change the masses markedly.", "Coordinates of k are in the reciprocal axes of the conventional cell.", "The remaining notes are on the crystal's structure and ground state.", "The gap in r²SCAN+rVV10 is typically 20 to 30% too narrow, by our tests."], "structure": {"cell": {"a": 7.707, "c": 8.123}, "sites": [["Rb", "2a", 0, 0, 0], ["Tl", "4c", 0, 0.5, 0], ["V", "2b", 0, 0, 0.5], ["Se", "8i", 0.1752, 0.1752, 0.3456]], "relaxed_in": "r²SCAN+rVV10", "starting_structure": "a calculated one from the Open Quantum Materials Database"}, "values": {"electron_mass_mₑ": 2.3, "electron_masses_by_direction_mₑ": {"in the ab plane": 1.7, "along c": 6.3}, "electron_density_of_states_mass_mₑ": 6.0, "effective_density_of_conduction_states_at_300_K_per_cm3": 3.7e+20, "conduction_bottom_at": "zone-boundary point k = (0.5, 0.5, 0)", "distance_to_the_next_conduction_band_eV": 0.0, "hole_mass_mₑ": 0.79, "hole_masses_by_direction_mₑ": {"in the ab plane": 0.69, "along c": 1.1}, "hole_density_of_states_mass_mₑ": 1.7, "effective_density_of_valence_states_at_300_K_per_cm3": 5.5e+19, "valence_top_at": "zone-boundary point k = (0.5, 0.5, 0)", "distance_to_the_next_valence_band_eV": 0.19}, "ground_state": {"method": "r²SCAN+rVV10", "program": "dft", "energy_above_hull_meV_per_atom": 6, "magnetic_order": "none"}, "run_times": {"this_property": ["r²SCAN+rVV10 single point with band energies (8 atoms, 45 k-points, bands at 30 k-points): 21 s on 4 vCPUs (Intel Xeon).", "r²SCAN+rVV10 single point with band energies, 5 runs (8 atoms, 45 k-points): from 9 s (bands at 160 k-points) to 26 s (bands at 320 k-points) on 16 vCPUs, summing to 85 s.", "BoltzTraP2, band interpolation and Boltzmann transport (8 atoms, 6 bands, 593 irreducible k-points): 12 s on 4 vCPUs (Intel Xeon).", "Together these used 25 vCPU-minutes."]}}